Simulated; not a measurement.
{"formula": "CdZnO2", "space_group": "I-42d", "property": "orbital make-up of the electronic states", "method": {"name": "r²SCAN, with Löwdin's projections of the states", "program": "our DFT code", "known_error": "In our tests on 61 crystals, our DFT code and VASP agreed within 0.05 eV on a centre and 1 point on a share nine times in ten, but another choice of orbitals often changes a share by 10 to 60% of itself, and typically moves a centre by 0.1 eV, or by 0.3 for an early metal's d and 0.7 for a metal's p."}, "notes": ["Our DFT code projects the states on free atoms' orbitals, made orthogonal by Löwdin's method, and our own script averages over energy, so counts and shares are approximate.", "A shell's centre is the mean energy of the middle 80% of its filled states, over all its element's atoms, and its marks are the means around their 10% and 90% points. Its count includes its share of the bonds, so a formally empty shell has one too.", "What a shell has below the lowest energy that is counted, as in the 2s bands of N, O and F, is left out, so its count can be short.", "In our tests against measurement (in arXiv:1505.05245 and arXiv:2007.11150), r²SCAN put the d states of Zn and Cd 1.6 to 3.2 eV too high.", "Energies are from the valence-band top, and states are counted down to −12 eV, or −17 for Cd 4d and Zn 3d. A shell may have gaps between its marks, so its centre is a mean and needn't be a level. Weight in a distant band can pull a mark far out, and the centre too.", "The shares of the highest filled and the lowest empty state are means over any states that are degenerate with them. Those within 0.3 eV can differ, since a flatter band nearby can outweigh that state.", "The remaining notes are on the crystal's structure and ground state.", "The gap of an oxide of Zn, Cd, In or tetravalent Sn in r²SCAN is often half the real one."], "caution": "Some of these results are doubtful; see the notes after them.", "values": {"filled_shells": {"Cd 4d": {"electrons_per_atom": 9.9, "centre_eV": -6.94, "lower_mark_eV": -7.3, "upper_mark_eV": -5.2}, "Zn 3d": {"electrons_per_atom": 9.9, "centre_eV": -4.46, "lower_mark_eV": -5.3, "upper_mark_eV": -2.0}, "O 2p": {"electrons_per_atom": 5.4, "centre_eV": -2.58, "lower_mark_eV": -5.9, "upper_mark_eV": -0.7}}, "shares_within_0.3_eV_of_the_valence_band_top_percent": {"O 2p": 78, "Zn 3d": 15, "Cd 4d": 5, "the rest": 2}, "shares_within_0.3_eV_of_the_conduction_band_bottom_percent": {"O 2p": 17, "Zn 3d": 2, "Cd 4d": 1, "the rest": 81}, "shares_of_the_highest_filled_state_percent": {"O 2p": 79, "Zn 3d": 15, "Cd 4d": 6, "the rest": 1}, "shares_of_the_lowest_empty_state_percent": {"O 2p": 2, "the rest": 98}}, "structure": {"cell": {"a": 4.87, "c": 9.325}, "sites": [["Cd", "4a", 0, 0, 0], ["Zn", "4b", 0, 0, 0.5], ["O", "8d", 0.2898, 0.25, 0.125]], "relaxed_in": "r²SCAN", "starting_structure": "a calculated one from the Alexandria database"}, "ground_state": {"method": "r²SCAN", "program": "our DFT code", "energy_above_hull_meV_per_atom": 56, "magnetic_order": "none"}, "notes_on_the_results": {"notes": ["At the conduction-band bottom the band is so light that few k-points lie near it, so the shares within 0.3 eV of it may be off by 10 points.", "The rest of the states lies in shells that aren't named, such as most elements' outer s, or in no orbital, as between the atoms. At the conduction-band bottom it is so large that the named shells are a poor description. Most metals' empty p shells aren't projected on, so their neighbours' counts and shares take in part of that weight.", "The remaining notes are on the crystal's structure and ground state.", "Another structure of this formula, one from Alexandria in space group Pna2_1, lies 15 meV per atom below the crystal."]}, "run_times": {"this_property": ["Our DFT code, r²SCAN single point with density of states (8 atoms, 7×7×7 k-mesh, 13×13×13 k-mesh for the density of states): 12 s on 16 vCPUs (AMD EPYC)."]}}